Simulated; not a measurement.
{"formula": "Ra2GdMoO6", "space_group": "I4/mmm", "property": "relaxed structure and formation energy", "method": {"name": "r²SCAN+U (U = 2.7 eV on Mo)", "program": "dft", "known_error": "On oxides and halides with a U in our tests, it missed measured formation enthalpies by 0.03 eV per atom and volumes by 1% on average."}, "notes": ["DFT took every step of the relaxation. No distortion of lower symmetry was looked for, except any that an order of spins or orbitals brings, so the crystal may be unstable against one.", "The values with spin–orbit coupling rest on a further run, with no atom moved and the spins started along c. All the others leave it out.", "The hull is built from a list of measured and predicted phases of these elements, in the same method. Most of those were relaxed by a learned potential and then loosely by DFT, which in a few left the potential's cell as it was.", "The energies of the metals with a U, and of O₂, F₂ and Cl₂, each have a shift that is fitted to measured formation enthalpies.", "A label such as O1 counts that element's sites, in the structure's order.", "The formation energy is relative to bcc Ra, ferromagnetic hcp Gd, Mo's fitted energy and O₂'s fitted energy.", "Nearly all the compounds of Ra from which the hull is built are copies of like elements' compounds, so a missing competing phase is likelier than usual.", "Radium has no stable isotope, so this crystal is radioactive.", "Its gap is called direct or indirect in the zone of the magnetic cell, which is twice as large as the crystal's primitive cell and folds its bands.", "The gap in r²SCAN+U may be too narrow, but a U on Mo or W can also open a gap in a crystal that is really a metal.", "r²SCAN+U can choose the wrong magnetic order, or give one to a crystal that really has none."], "caution": "Some of these results are doubtful; see the notes after them.", "values": {"formation_energy_eV_per_atom": -2.98, "energy_above_hull_meV_per_atom": 0, "band_gap_eV": 0.82, "gap_is_direct": true, "least_direct_gap_eV": 0.82, "density_g_per_cm3": 8.5, "volume_Å3_per_atom": 15.65, "magnetic_order": "antiferromagnetic", "kind_of_order_is_decided_in_this_method": true, "net_moment_μB_per_formula_unit": 0.0, "formation_energy_with_spin_orbit_eV_per_atom": -2.979, "band_gap_with_spin_orbit_eV": 0.81, "dimensions_of_bonding": 3, "is_polar": false, "nearest_neighbours_Å": {"Mo–O": 1.92, "Gd–O": 2.28, "Ra–O": 3.02}, "neighbours": {"Ra": "12 O (8 at 3.02 and 4 at 3.05 Å) [RaO₁₂ cuboctahedron]", "Gd": "6 O (4 at 2.28 and 2 at 2.31 Å) [GdO₆ octahedron]", "Mo": "6 O (2 at 1.92 and 4 at 2.03 Å) [MoO₆ octahedron]", "O1": "1 Mo at 1.92 Å, 1 Gd at 2.31 Å and 4 Ra at 3.05 Å", "O2": "1 Mo at 2.03 Å, 1 Gd at 2.28 Å and 4 Ra at 3.02 Å"}, "shortest_distances_of_other_pairs_Å": {"Ra–Gd": 3.7, "Ra–Mo": 3.7}, "lowest_mixture_of_other_formulas": [{"formula": "Ra3Gd2MoO9", "space_group": "P-3m1", "share_of_atoms": 0.5, "formation_energy_eV_per_atom": -3.083, "structure_is_by_analogy": true}, {"formula": "Ra3Mo2O7", "space_group": "Ccce", "share_of_atoms": 0.3, "formation_energy_eV_per_atom": -2.591, "structure_is_by_analogy": true}, {"formula": "Ra3Mo2O9", "space_group": "R-3c", "share_of_atoms": 0.117, "formation_energy_eV_per_atom": -2.663, "structure_is_by_analogy": true}, {"formula": "Gd2O3", "space_group": "Ia-3", "share_of_atoms": 0.083, "formation_energy_eV_per_atom": -3.81, "structure_is_from": "the Materials Project"}], "energy_above_that_mixture_meV_per_atom": -33}, "structure": {"cell": {"a": 6.087, "c": 8.45}, "sites": [["Ra", "4d", 0, 0.5, 0.25], ["Gd", "2a", 0, 0, 0], ["Mo", "2b", 0, 0, 0.5], ["O", "4e", 0, 0, 0.2733], ["O", "8h", 0.2645, 0.2645, 0]], "relaxed_in": "r²SCAN+U (U = 2.7 eV on Mo)", "before_relaxation": {"source": "a guess, made by putting other elements into another crystal's structure, with its cell estimated from like compounds, by learned potentials and a fit to DFT's volumes", "space_group": "P-1", "cell": {"a": 6.055, "b": 6.063, "c": 6.065, "alpha": 119.77, "beta": 90.41, "gamma": 119.68}, "sites": [["Ra", "2i", 0.2505, 0.5003, 0.75], ["Gd", "1a", 0, 0, 0], ["Mo", "1f", 0.5, 0, 0.5], ["O", "2i", 0.2476, 0.9918, 0.7131], ["O", "2i", 0.2771, 0.5348, 0.2692], ["O", "2i", 0.2786, 0.989, 0.2466]]}}, "notes_on_the_results": {"notes": ["The crystal's relaxation began in space group P-1 with 10 atoms in the primitive cell, and ended within 0.03 Å of the higher symmetry of space group I4/mmm.", "Through its 12 O, Ra shares faces with 6 Ra, 4 Gd and 4 Mo, and corners with 12 Ra. Through its 6 O, Gd shares faces with 8 Ra, and corners with 6 Mo. Through its 6 O, Mo shares faces with 8 Ra, and corners with 6 Gd.", "Another structure of this formula, one built by analogy with a form of Ba₂TbMoO₆, in space group Fm-3m, lies 3 meV per atom above the crystal, which counts as a tie, and has nearly the same volume.", "Occupations of the d shells' natural orbitals, out of 1 for each spin, with U = 2.7 eV on Mo: Mo, majority 0.97, 0.41, 0.38, 0.33 × 2 and minority 0.38 × 2, 0.29 × 2, 0.24.", "The electrons with a U may settle in several states, and this is the lowest that a search found in this cell."]}, "run_times": {"relaxation_and_ground_state": ["r²SCAN+U single point, 6 runs (spin-polarised): from 40 s (20 atoms, 18 k-points, light settings) to 2.7 min (10 atoms, 4×4×4 k-mesh) on 4 vCPUs (Intel Xeon), summing to 8.4 min.", "r²SCAN+U single point, 6 runs (spin-polarised): from 23 s (20 atoms, 32 k-points, light settings) to 74 s (10 atoms, 6×6×6 k-mesh) on 16 vCPUs, summing to 3.9 min.", "r²SCAN+U search for the lowest filling of the orbitals, 2 runs (spin-polarised, light settings): 47 s (20 atoms, 8 k-points) and 4.0 min (10 atoms, 3×3×3 k-mesh) on 4 vCPUs (Intel Xeon).", "r²SCAN+U relaxation, 4 runs (spin-polarised): from 2.4 min (10 atoms, 6×6×6 k-mesh, 2 steps) to 12 min (20 atoms, 64 k-points, 13 steps) on 16 vCPUs (Intel Xeon), summing to 30 min.", "r²SCAN+U single point with band energies, 3 runs (20 atoms, spin-polarised): from 34 s (108 k-points, bands at 37 k-points) to 2.9 min (108 k-points, bands at 227 k-points) on 16 vCPUs, summing to 4.2 min.", "r²SCAN+U+SOC single point with band energies (20 atoms, 36 k-points, bands at 12 k-points): 5.2 min on 16 vCPUs (Intel Xeon).", "Together these used 12 vCPU-hours."]}}